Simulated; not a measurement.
{"formula": "BiAs3S6", "space_group": "P2_1/m", "property": "effective masses", "method": {"name": "r²SCAN+rVV10 without spin–orbit coupling or phonons, as the bare bands' conductivity masses, averaged over each edge's carriers at 300 K", "program": "The DFT code and BoltzTraP2 26.3.1", "known_error": "In our tests against HSE06 with spin–orbit coupling, r²SCAN's mean masses were 8% off for the electrons of 12 semiconductors and 13% off for the holes of nine, which were mostly too light."}, "notes": ["A carrier's mass is the harmonic mean over directions.", "The distance to the next band is the least at one k-point, among the states within 0.1 eV of the edge.", "Spin–orbit coupling on its heavy atoms can change the masses markedly.", "Coordinates of k are in the reciprocal axes of the conventional cell."], "caution": "The crystal's structure or ground state is in some doubt; see the notes after the results.", "values": {"electron_mass_mₑ": 0.42, "electron_masses_by_direction_mₑ": {"along b": 0.19, "at 4° from the normal to the bc plane": 0.66, "at 4° from c": 3.4}, "electron_density_of_states_mass_mₑ": 0.93, "effective_density_of_conduction_states_at_300_K_per_cm3": 2.3e+19, "conduction_bottom_at": "zone-boundary point k = (0, 0, 0.5)", "distance_to_the_next_conduction_band_eV": 0.13, "hole_mass_mₑ": 0.98, "hole_masses_by_direction_mₑ": {"along b": 0.59, "at 10° from [10−1]": 0.91, "at 9° from [101]": 4.0}, "hole_density_of_states_mass_mₑ": 2.1, "effective_density_of_valence_states_at_300_K_per_cm3": 7.6e+19, "valence_top_at": "near k = (0.56, 0.14, −0.43)", "distance_to_the_next_valence_band_eV": 0.14}, "structure": {"cell": {"a": 11.305, "b": 3.684, "c": 11.521, "beta": 108.84}, "sites": [["Bi", "2e", 0.1751, 0.25, 0.0098], ["As", "2e", 0.3634, 0.25, 0.4468], ["As", "2e", 0.6052, 0.25, 0.1347], ["As", "2e", 0.9177, 0.25, 0.6611], ["S", "2e", 0.1402, 0.25, 0.4805], ["S", "2e", 0.2471, 0.25, 0.8016], ["S", "2e", 0.5612, 0.25, 0.4012], ["S", "2e", 0.603, 0.25, 0.9392], ["S", "2e", 0.7458, 0.25, 0.7227], ["S", "2e", 0.9775, 0.25, 0.1246]], "relaxed_in": "r²SCAN+rVV10", "starting_structure": "a calculated one from the Alexandria database"}, "ground_state": {"method": "r²SCAN+rVV10", "program": "dft", "energy_above_hull_meV_per_atom": 59, "magnetic_order": "none"}, "notes_on_the_results": {"notes": ["The remaining notes are on the crystal's structure and ground state.", "Spin–orbit coupling narrows the gap in r²SCAN+rVV10 little, if at all. In our tests on such compounds of Pb, Bi or Po, that gap was typically 20 to 30% narrower than HSE06's, which may itself be too wide."]}, "run_times": {"this_property": ["r²SCAN+rVV10 single point with band energies, 6 runs (20 atoms, 24 k-points): from 11 s (bands at 39 k-points) to 29 s (bands at 320 k-points) on 16 vCPUs (AMD EPYC), summing to 2.3 min.", "r²SCAN+rVV10 single point with band energies (20 atoms, 24 k-points, bands at 2 k-points): 10 s on 4 vCPUs (AMD EPYC).", "BoltzTraP2, band interpolation and Boltzmann transport (20 atoms, 7 bands, 711 irreducible k-points): 25 s on 4 vCPUs (Intel Xeon).", "Together these used 39 vCPU-minutes."]}}